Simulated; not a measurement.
{"series": "Core levels after adsorption of the compounds MF6 on bare cubic TaN(100), distorted", "what_changes": "the central atom M", "about": "These values are gathered from the members' own records, and the series may have further members that aren't given here. A pair of members is compared in the methods that have both. The methods disagree on it if two put it in opposite orders, each by more than any stated margin, and it's otherwise too close to tell if one is within that margin. Signs are counted likewise. A percentage is null where the mean size is within the margin. Agreement between methods doesn't show that they're right.", "quantities": [{"quantity": "shift of the named atom's line from the free molecule's, in eV", "methods_and_checks": ["Plane-wave PAW DFT in VASP 6.6.1, as the difference of total energies with and without a core hole, corrected on a surface for the hole's periodic images. Each functional takes the same structure, which r²SCAN+rVV10 in our DFT code relaxed, mostly from a learned potential's proposal. Each element's binding energies are tied to one measured line, so the functionals' agreement on their size shows little, and it's their changes between members that test them. The runs have a frozen core, and on our test molecules r²SCAN's 2p shifts of Al, Si, P and S were on average 6 to 7% larger than all-electron PySCF's, by up to 0.6 eV, and some metals' were off by as large a share or more. A small shift whose initial- and final-state parts nearly cancel can be off by a larger one. A member with unlike atoms of an element gives the sort that its note names. Unless the quantity names an element, that atom can be of another element from one member to the next, as the one that binds comes first. Outside metals each face has its own zero, its vacuum level, so a change of binding energy between faces includes that of their potentials, and spectra wouldn't show it as it stands. Members can differ in their site and coverage, and their own records have the known errors."], "members": [{"member": "MoF6", "note": "3d5/2 of Mo in MoF6, bonded to 6 F, and to N of the surface; counted from free MoF6's Mo bonded to 6 F; its own record has a doubt; its sort is unchecked against measurements. Here the slab is probably too thin or too distorted, so Ta's lines may be off by 0.8 eV, which can be most of a shift, and others are less sure.", "r²SCAN": -10.3, "RPBE": -9.79, "PBEsol": -9.46}, {"member": "WF6", "note": "4f7/2 of W in WF6, bonded to 6 F, and to N and Ta of the surface; counted from free WF6's W bonded to 6 F; its own record has a doubt; its sort is unchecked against measurements. Here the slab is probably too thin or too distorted, so Ta's lines may be off by 0.8 eV, which can be most of a shift, and others are less sure.", "r²SCAN": -9.09, "RPBE": -8.62, "PBEsol": -8.34}], "agreement": {"margin": 0.1, "all methods": {"on_each_member's_sign": {"agree": 2, "disagree": 0}, "on_each_pair's_order": {"agree": 1, "disagree": 0}}, "RPBE against r²SCAN": {"on_each_member's_sign": {"agree": 2, "disagree": 0}, "on_each_pair's_order": {"agree": 1, "disagree": 0}, "mean_difference": 0.49, "mean_absolute_difference_as_percent_of_the_mean_size": 5.1, "mean_absolute_difference_in_changes_between_members_as_percent_of_their_mean_size": 3.3}, "PBEsol against r²SCAN": {"on_each_member's_sign": {"agree": 2, "disagree": 0}, "on_each_pair's_order": {"agree": 1, "disagree": 0}, "mean_difference": 0.795, "mean_absolute_difference_as_percent_of_the_mean_size": 8.2, "mean_absolute_difference_in_changes_between_members_as_percent_of_their_mean_size": 7.4}}}, {"quantity": "F 1s binding energy from the Fermi level, in eV", "methods_and_checks": ["Plane-wave PAW DFT in VASP 6.6.1, as the difference of total energies with and without a core hole, corrected on a surface for the hole's periodic images. Each functional takes the same structure, which r²SCAN+rVV10 in our DFT code relaxed, mostly from a learned potential's proposal. Each element's binding energies are tied to one measured line, so the functionals' agreement on their size shows little, and it's their changes between members that test them. The runs have a frozen core, and on our test molecules r²SCAN's 2p shifts of Al, Si, P and S were on average 6 to 7% larger than all-electron PySCF's, by up to 0.6 eV, and some metals' were off by as large a share or more. A small shift whose initial- and final-state parts nearly cancel can be off by a larger one. A member with unlike atoms of an element gives the sort that its note names. Unless the quantity names an element, that atom can be of another element from one member to the next, as the one that binds comes first. Outside metals each face has its own zero, its vacuum level, so a change of binding energy between faces includes that of their potentials, and spectra wouldn't show it as it stands. Members can differ in their site and coverage, and their own records have the known errors."], "members": [{"member": "MoF6", "note": "1s of F in MoF6, bonded to Mo, and to Ta of the surface; its own record has a doubt; its sort is unchecked against measurements. Here the slab is probably too thin or too distorted, so Ta's lines may be off by 0.8 eV, which can be most of a shift, and others are less sure.", "r²SCAN": 684.82, "RPBE": 684.78, "PBEsol": 684.88}, {"member": "WF6", "note": "1s of F in WF6, bonded to W, and to Ta of the surface; the mean of 1 at 684.35 and 4 at 685.31 in r²SCAN; its own record has a doubt; its sort is unchecked against measurements. Here the slab is probably too thin or too distorted, so Ta's lines may be off by 0.8 eV, which can be most of a shift, and others are less sure.", "r²SCAN": 685.12, "RPBE": 685.05, "PBEsol": 685.13}], "agreement": {"margin": 0.1, "all methods": {"on_each_member's_sign": {"agree": 2, "disagree": 0}, "on_each_pair's_order": {"agree": 1, "disagree": 0}}, "RPBE against r²SCAN": {"on_each_member's_sign": {"agree": 2, "disagree": 0}, "on_each_pair's_order": {"agree": 1, "disagree": 0}, "mean_difference": -0.055, "mean_absolute_difference_as_percent_of_the_mean_size": 0.0, "mean_absolute_difference_in_changes_between_members_as_percent_of_their_mean_size": 10.0}, "PBEsol against r²SCAN": {"on_each_member's_sign": {"agree": 2, "disagree": 0}, "on_each_pair's_order": {"agree": 1, "disagree": 0}, "mean_difference": 0.035, "mean_absolute_difference_as_percent_of_the_mean_size": 0.0, "mean_absolute_difference_in_changes_between_members_as_percent_of_their_mean_size": 16.7}}}, {"quantity": "shift from the substrate's own line, of a surface atom that the species has changed, in eV", "methods_and_checks": ["Plane-wave PAW DFT in VASP 6.6.1, as the difference of total energies with and without a core hole, corrected on a surface for the hole's periodic images. Each functional takes the same structure, which r²SCAN+rVV10 in our DFT code relaxed, mostly from a learned potential's proposal. Each element's binding energies are tied to one measured line, so the functionals' agreement on their size shows little, and it's their changes between members that test them. The runs have a frozen core, and on our test molecules r²SCAN's 2p shifts of Al, Si, P and S were on average 6 to 7% larger than all-electron PySCF's, by up to 0.6 eV, and some metals' were off by as large a share or more. A small shift whose initial- and final-state parts nearly cancel can be off by a larger one. A member with unlike atoms of an element gives the sort that its note names. Unless the quantity names an element, that atom can be of another element from one member to the next, as the one that binds comes first. Outside metals each face has its own zero, its vacuum level, so a change of binding energy between faces includes that of their potentials, and spectra wouldn't show it as it stands. Members can differ in their site and coverage, and their own records have the known errors."], "members": [{"member": "MoF6", "note": "4f7/2 of surface Ta bonded to 5 N, and to F of the species; its own record has a doubt; its sort is unchecked against measurements. Here the slab is probably too thin or too distorted, so Ta's lines may be off by 0.8 eV, which can be most of a shift, and others are less sure.", "r²SCAN": 0.12, "RPBE": 0.06, "PBEsol": 0.04}, {"member": "WF6", "note": "4f7/2 of surface Ta bonded to 5 N, and to 2 F and W of the species; its own record has a doubt; its sort is unchecked against measurements. Here the slab is probably too thin or too distorted, so Ta's lines may be off by 0.8 eV, which can be most of a shift, and others are less sure.", "r²SCAN": 0.14, "RPBE": 0.03, "PBEsol": 0.0}], "agreement": {"margin": 0.1, "all methods": {"on_each_member's_sign": {"agree": 0, "disagree": 0, "too_close_to_tell": 2}, "on_each_pair's_order": {"agree": 0, "disagree": 0, "too_close_to_tell": 1}}, "RPBE against r²SCAN": {"on_each_member's_sign": {"agree": 0, "disagree": 0, "too_close_to_tell": 2}, "on_each_pair's_order": {"agree": 0, "disagree": 0, "too_close_to_tell": 1}, "mean_difference": -0.085, "mean_absolute_difference_as_percent_of_the_mean_size": 65.4, "mean_absolute_difference_in_changes_between_members_as_percent_of_their_mean_size": null}, "PBEsol against r²SCAN": {"on_each_member's_sign": {"agree": 0, "disagree": 0, "too_close_to_tell": 2}, "on_each_pair's_order": {"agree": 0, "disagree": 0, "too_close_to_tell": 1}, "mean_difference": -0.11, "mean_absolute_difference_as_percent_of_the_mean_size": 84.6, "mean_absolute_difference_in_changes_between_members_as_percent_of_their_mean_size": null}}}]}